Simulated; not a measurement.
{"fragment": "AlH2(CH3)", "formula": "AlCH5", "face": "θ-CuAl₂(001)", "about": "Part of a network of reactions for the thermal atomic layer deposition of CuAl2 on itself. The slab was cut from the crystal at rev-vdW-DF2's lattice (a = 6.044, c = 4.870 Å), and is 7.1 Å thick, with its lowest 55% of atoms held and Al outermost. In rev-vdW-DF2 it had the lowest surface energy of 29 endings of 9 low-index faces that aren't polar, each in its smallest cell, at chemical potentials midway between those of the film's equilibria with its two neighbouring solids. In rev-vdW-DF2's tests of this slab with Cl, CO and an adatom, a finer k-mesh than the energies' moved an energy of adsorption by up to 0.07 eV (5.8%), a wider cell (where the site was the same) by 0.02 eV (1.8%), and more held layers by 0.10 eV (8.0%), where the percentages are of those energies' mean size. The film is taken to be this form of the crystal, though it may grow in another, or be amorphous.", "method": "Plane-wave PAW DFT. rev-vdW-DF2 made the structures and vibrations, from starts that learned potentials proposed, and r²SCAN+rVV10, optB88-vdW and RPBE are single points on those structures. optB88-vdW is close kin to rev-vdW-DF2, so their agreement shows little, and RPBE has no dispersion, so it binds large fragments too weakly. A star marks what is adsorbed. Each fragment is alone in its cell on a clean face, where a film that grows is crowded and rough. Energies are electronic, with no zero-point energy unless they say so. The slab is Al64Cu24, with its lowest 48 atoms held, in a cell of 1.46 nm² by 25 Å, with a dipole correction. Its k-mesh is 3×3 for structures and 3×3 for energies, which are extrapolated from a Gaussian smearing of 0.2 eV. Each energy had a search for lower electronic states. rev-vdW-DF2's also tested for a magnet, and the other methods have spin only where it found one. Free molecules and solids were relaxed in rev-vdW-DF2 too, in cells and meshes of their own, and each method has one cutoff for them and the slab. Atoms count as bonded within 1.22 times the sum of their covalent radii plus 0.1 Å, and hollows of different stacking aren't told apart. Wavenumbers are with the slab held still, so by the reduced mass the stretch of a bond to one of its atoms is too low, by up to about half where that atom is much the lighter.", "search": "The learned potential PET-MAD relaxed 40 starts, which were made by docking it at random sites. It then tried 16 changes to the lowest. Another learned potential relaxed 96 more starts. DFT relaxed 3 of the proposed structures.", "known_errors": ["Against 9 binding energies of H, O and small molecules on Ru, Rh and Ir, derived from measurements, the mean absolute error was 0.33 eV (29% of the mean size) in rev-vdW-DF2, 0.49 (43%) in r²SCAN+rVV10, 0.33 (29%) in optB88-vdW and 0.29 (25%) in RPBE. In rev-vdW-DF2, all of them were too strong. RPBE's error is mostly that of NH₃ and two alkanes, which it binds too weakly or not at all. In rev-vdW-DF2, 7 differences between them of over 0.2 eV (0.61 on average) were 25% off, and 100% had the right sign. So rev-vdW-DF2 missed our pass mark (0.2 eV and 25%, with differences under 50% off and 85% right in sign). Trends between faces are barely tested. No measured case had a halogen, a precursor or a large ligand, or was on Mo or a compound.", "In all 26 whole reactions that were checked against tabulated enthalpies (of metal halides, carbonyls and RuO₄), all four methods put the way from the gaseous precursor to the film too far uphill, by a mean 1.6 to 1.9 eV a molecule (47% to 57% of the mean size). Their spread doesn't show this error, and how it's shared among the steps is unknown.", "A random 75 early fragments were searched again, about three times as hard and from another seed. In rev-vdW-DF2 that found a state over 0.1 eV lower (3% of a mean formation energy) in 6 of them, by at most 0.8 eV. The larger ones among them had had about 50 to 65 starts on PET-MAD, where later ones have 112."], "first_starts_that_became_something_else_on_PET-MAD": {"AlH(CH3)* + H*": 2}, "adsorption_energy_eV": {"reaction": "AlH2(CH3)(g) → AlH2(CH3)*", "rev-vdW-DF2": -1.89, "r²SCAN+rVV10": -2.15, "optB88-vdW": -1.89, "RPBE": -1.51, "range": "0.64 eV, 34% of their mean size (0.26 eV without RPBE)", "signs": "agree"}, "formation_energy_eV": {"reaction": "Al(solid) + CH4(g) + 0.5 H2(g) → AlH2(CH3)*", "rev-vdW-DF2": -0.3, "r²SCAN+rVV10": -0.4, "optB88-vdW": -0.48, "RPBE": 0.04, "range": "0.52 eV, 170% of their mean size (0.18 eV without RPBE)", "signs": "differ, but only by RPBE's"}, "desorption": {"about": "Whole, by detailed balance with an ideal gas, assuming that every collision sticks with no barrier, on 15 sites a nm². It may react sooner. The adsorbate's atoms vibrate harmonically on a rigid slab, with imaginary modes and those under 50 cm⁻¹ raised to that, which understates the entropy of what is loosely bound.", "°C": [200, 300, 400], "rev-vdW-DF2_zero_point_change_on_adsorbing_eV": 0.08, "free_energy_of_adsorption_at_10_Pa_eV": {"rev-vdW-DF2": [-0.57, -0.31, -0.05], "r²SCAN+rVV10": [-0.83, -0.56, -0.3], "optB88-vdW": [-0.57, -0.31, -0.05], "RPBE": [-0.19, 0.08, 0.33]}, "log10_rate_constant_per_s": {"rev-vdW-DF2": [-2.0, 1.4, 3.7], "r²SCAN+rVV10": [-4.7, -0.9, 1.7], "optB88-vdW": [-2.0, 1.3, 3.6], "RPBE": [2.1, 4.7, 6.5], "range": [6.8, 5.6, 4.8], "range_without_RPBE": [2.7, 2.3, 2.0]}}, "in_rev-vdW-DF2": {"bonded": "Al to 3 Al; H to 1 Al (×2)", "bonds_to_the_slab_Å": {"Al1–Al(s)": [2.61, 2.71, 3.01], "H6–Al(s)": [1.77], "H7–Al(s)": [1.79]}, "own_bonds_Å": {"Al1–C2": 1.96, "C2–H3": 1.1, "C2–H4": 1.1, "C2–H5": 1.1, "Al1–H6": 1.75, "Al1–H7": 1.72}, "bader_charge_e": "not given, as its basins were doubtful", "work_function_eV": {"clean": 4.06, "with_it": 4.0}, "largest_move_of_a_slab_atom_Å": 0.37, "wavenumbers_cm-1": "67 74 87 142 173 218 464 614 627 640 643 1038 1168 1188 1285 1398 1399 1440 2938 3017 3021", "poses_and_their_eV_above_it_on_the_structures_mesh": [["Al to 4 Al and 1 Cu; H to 1 Al (×2)", 0.0], ["Al to 3 Al; H to 1 Al (×2)", 0.0]], "structure_Å": "Al1 0.00 0.00 2.16; C2 0.70 -0.03 3.99; H3 -0.09 0.15 4.73; H4 1.17 -1.00 4.21; H5 1.47 0.75 4.12; H6 -0.91 1.46 1.88; H7 -1.30 -1.09 1.89; Al(s) 1.28 -0.43 -0.07; Al(s) -1.66 -1.58 0.21; Al(s) -0.80 1.60 0.12"}, "run_times": ["a search for a fragment's poses with the learned potential PET-MAD (95 atoms): 266 s on 16 vCPUs (AMD EPYC).", "relaxations with a learned potential, and not DFT (95 atoms): 12 s on one shared H100.", "rev-vdW-DF2 relaxation of a slab, 4 runs (88 to 95 atoms): 45 to 358 s each on 16 vCPUs (AMD EPYC).", "rev-vdW-DF2 single point on a slab, with a search for lower electronic states, 4 runs (88 to 95 atoms): 29 to 365 s each on 16 vCPUs (AMD EPYC).", "r²SCAN+rVV10 single point on a slab, with a search for lower electronic states, 2 runs (88 to 95 atoms): 112 to 211 s each on 16 vCPUs (AMD EPYC).", "optB88-vdW single point on a slab, with a search for lower electronic states, 2 runs (88 to 95 atoms): 32 to 70 s each on 16 vCPUs (AMD EPYC).", "RPBE single point on a slab, with a search for lower electronic states, 2 runs (88 to 95 atoms): 34 to 90 s each on 16 vCPUs (AMD EPYC).", "rev-vdW-DF2 force constants of an adsorbate by finite differences in the DFT code, 2 runs (95 atoms): 542 to 755 s each on 16 vCPUs (AMD EPYC)."]}